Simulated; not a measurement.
{"property": "core-level binding energies and their shifts (XPS)", "surface": "bare Cu(111)", "species": "MeSH (methanethiol), adsorbed whole. Its S is bonded to 1 Cu of the surface.", "structure_from": "r²SCAN+rVV10 in our DFT code relaxed it, after a search with a learned potential. It's the lowest structure found in which the adsorbate stays whole, and its reactions, which may lead lower, weren't searched for. In that functional it lies at -0.86 eV from the clean slab and the free adsorbate.", "series": ["Core levels after adsorption of H2S and the thiols, RSH, on bare Cu(111), changing the group R", "Core levels after adsorption of MeSH on the close-packed faces of bare metals, changing the metal", "Core levels after adsorption of MeSH on the metals, nitrides and oxides that meet in selective deposition, changing the surface"], "slab": "The slab was cut from the bulk crystal, with 4 atomic layers. The lowest 2 are held at the bulk's places. Here its cell has 64 Cu, C, S and 4 H in all, on 0.88 nm², which makes 1.14 of the added species per nm².", "definition": "A binding energy is the energy that takes one electron out of that atom's core shell, with the other electrons relaxed and the nuclei held, as in the main line of an X-ray photoelectron spectrum (XPS). It counts from the Fermi level. For a shift from a gas, the clean face's work function is added. A shift is this line less the other, so that a positive one is a higher binding energy. Its initial-state part is the change in the depth of the shell's Kohn–Sham level without a hole, and its final-state part is the rest, which is negative where the hole is better screened. Satellites, multiplets and vibrations are left out.", "method": "Plane-wave PAW DFT in VASP 6.6.1, in r²SCAN, RPBE and PBEsol, all on that one structure, with a cutoff of 450 eV, real-space projectors, Gaussian smearing of 0.15 eV, a shifted 4×4 mesh, and the Coulomb kernel cut off across the vacuum. The PAW files are Cu, C, S_GW and H. Each energy is the difference of two self-consistent total energies, with and without the hole (ΔSCF). The hole is spherical and has no spin, and the rest of the core is frozen. The runs have no spin. The electron goes to the Fermi level. Our own classical correction, for a charge and its mirror image with the calculated dipole, takes out the repulsion of the hole's periodic images. Charges are Bader's, from critic2, and count the hole's own. They're only a rough guide to a shift, since a hole makes its atom's basin swell, and the border between two atoms of one element moves easily. So a species' gain of Bader electrons overstates what the hole draws from the slab, most of all where its atom is bonded to the surface. A bond here is a distance within about 0.4 Å of the sum of two covalent radii.", "scale": "The calculation gives only differences, so each functional is made to match one measured line of each element, which no shift depends on: S 2p3/2 at 170.2 eV in H2S gas (as given by Jolly, 1980); C 1s at 290.84 eV in CH4 gas (as given by Wang and Chong, 2025); Cu 2p3/2 at 932.7 eV from the Fermi level in copper (as given by the X-Ray Data Booklet).", "known_errors": "Our lab check was on faces of metals, clean and with atoms or small molecules. r²SCAN missed 19 measured shifts of the substrate's own top atoms by 0.07 eV on average, or 20% of their mean size (RPBE by 0.06 eV and PBEsol by 0.06 eV), and by 0.1 at most, and had the right sign in 15 of the 15 of 0.2 eV or more. It missed 34 binding energies by 0.20 eV on average, or 0.05% (RPBE by 0.26 eV and PBEsol by 0.27 eV), and by 0.7 at most. In a change of those from one species or surface to another it missed by 0.29 eV, or 23% of the changes' mean size. That met our own marks. It had no case like this one, with such a species on this sort of substrate, so these values' errors may be larger. On the molecules by which we chose the PAW files, r²SCAN's shifts differed on average from those of all-electron PySCF, whose whole core relaxes, by 0.29 eV for S (6%; 6 molecules; 0.05 eV in the final-state part alone), 0.05 eV for C (1%; 10 molecules; 0.03 eV in the final-state part alone) and 0.09 eV for Cu (16%; 3 molecules; 0.10 eV in the final-state part alone). In tests on Al, Cu or Ru, a line moved by 0.02 eV on average and 0.07 at most with the holes twice as far apart, at the same coverage (6 holes, in PBEsol); by 0.01 eV on average and 0.02 at most with a finer k-mesh (6 holes, in PBEsol); by 0.04 eV on average and 0.14 at most with a cutoff of 600 eV and exact projectors (6 holes, in r²SCAN). At the top of a tall species the holes' distance moved one by 0.11 eV. No thicker slab of a metal was tested. No shift of a surface species from a free molecule was checked against measurements, and such a one also has the error of the face's vacuum level. The lines are for this coverage, and include the field of the species in the other cells. In three PBEsol tests outside metals, a quarter of the coverage moved a line by 0.14 to 0.37 eV, or 14 to 27% of the species' change to the vacuum level. A line also depends on its structure: bonds 0.02 Å shorter moved one molecule's Hf 4f by 0.22 eV.", "substrate": {"about": "Its own lines are of a hole in a supercell of 64 atoms of the bulk crystal, at the slab's calculated lattice. The scales' crystals have lattices of their own, so even a pure metal's line can differ a little from the one that sets its scale.", "binding_energy_eV": {"Cu 2p3/2": {"r²SCAN": 932.8, "RPBE": 932.81, "PBEsol": 932.81}}, "clean_face's_work_function_eV": {"r²SCAN": 4.85, "RPBE": 4.61, "PBEsol": 4.92}, "work_function_with_the_species_in_r²SCAN_eV": 3.91}, "lines": [{"line": "S 2p3/2", "atom": "S1", "which_is": "S in MeSH, bonded to H and C, and to Cu of the surface", "atoms_like_it_with_itself": 1, "bond_lengths_ang": {"H": [1.35], "C": [1.82], "surface Cu": [2.31]}, "height_over_the_clean_face's_outermost_heavy_atom_ang": 2.4, "binding_energy_eV": {"r²SCAN": 163.78, "RPBE": 163.76, "PBEsol": 163.7}, "shifts": [{"from": "free MeSH's S bonded to H and C", "eV": {"r²SCAN": -0.83, "RPBE": -1.08, "PBEsol": -0.88}, "initial-state_part_in_r²SCAN_eV": 2.22, "final-state_part_in_r²SCAN_eV": -3.05}], "in_r²SCAN": {"bader_charge_without_and_with_the_hole_e": [0.04, -0.11], "species'_gain_of_bader_electrons_with_the_hole": 0.6, "correction_for_the_hole's_images_already_included_eV": -0.03}}, {"line": "C 1s", "atom": "C2", "which_is": "C in MeSH, bonded to 3 H and S", "atoms_like_it_with_itself": 1, "bond_lengths_ang": {"H": [1.09, 1.09, 1.09], "S": [1.82]}, "height_over_the_clean_face's_outermost_heavy_atom_ang": 3.2, "binding_energy_eV": {"r²SCAN": 285.37, "RPBE": 285.33, "PBEsol": 285.26}, "shifts": [{"from": "free MeSH's C bonded to 3 H and S", "eV": {"r²SCAN": -1.38, "RPBE": -1.6, "PBEsol": -1.42}, "initial-state_part_in_r²SCAN_eV": 1.25, "final-state_part_in_r²SCAN_eV": -2.63}], "in_r²SCAN": {"bader_charge_without_and_with_the_hole_e": [-0.16, -1.13], "species'_gain_of_bader_electrons_with_the_hole": 0.57, "correction_for_the_hole's_images_already_included_eV": -0.06}}, {"line": "Cu 2p3/2", "atom": "Cu3", "which_is": "surface Cu bonded to 9 Cu, and to S of the species", "atoms_like_it_with_itself": 1, "bond_lengths_ang": {"Cu": "2.54 to 2.58", "species S": [2.31]}, "height_over_the_clean_face's_outermost_heavy_atom_ang": 0.1, "binding_energy_eV": {"r²SCAN": 932.8, "RPBE": 932.81, "PBEsol": 932.81}, "shifts": [{"from": "the substrate's own line", "eV": {"r²SCAN": 0.0, "RPBE": 0.0, "PBEsol": 0.0}, "initial-state_part_in_r²SCAN_eV": 0.08, "final-state_part_in_r²SCAN_eV": -0.08}], "in_r²SCAN": {"bader_charge_without_and_with_the_hole_e": [0.09, 0.59], "correction_for_the_hole's_images_already_included_eV": 0.0}}], "agreement_of_the_functionals": {"shifts_whose_sign_they_agree_on": 2, "shifts_whose_sign_they_disagree_on": 0, "other_shifts_within_0.1_eV_of_zero_in_one_or_more": 1, "their_mean_span": "0.16 eV, or 22% of the shifts' mean size"}, "clean_face's_top_atoms'_binding_energies_in_r²SCAN_eV": ["Cu bonded to 9 Cu, 0.0 Å deep: 932.48", "Cu bonded to 12 Cu, 2.0 Å deep: 932.77"], "structure": {"about": "In Å, with z along the outward normal. The atoms with lines are numbered, and the rest of the species and the slab's nearest atoms follow.", "cell_ang": [[10.07, 0.0, 0.0], [-5.035, 8.721, 0.0], [0.0, 0.0, 21.0]], "atoms": ["S1 0.00 0.00 0.00", "C2 -1.66 0.03 0.74", "Cu3 -0.17 -0.01 -2.31", "H -1.58 0.17 1.81", "H -2.27 0.80 0.27", "H -2.10 -0.95 0.52", "H 0.31 1.29 0.24", "Cu -2.71 -0.02 -2.46", "Cu -1.44 2.19 -2.46", "Cu -1.44 -2.21 -2.46", "Cu 1.10 -2.21 -2.45", "Cu 2.37 -0.01 -2.46", "Cu 1.10 2.19 -2.46", "Cu -1.40 0.70 -4.45", "Cu -0.16 -1.45 -4.44", "Cu 1.08 0.70 -4.45", "Cu -3.95 2.17 -2.44"]}, "run_times": ["the ground state of a slab in VASP, in PBEsol and then RPBE and then r²SCAN (70 atoms): 1,933 s on 16 vCPUs (AMD EPYC).", "a core hole of a slab in VASP, in PBEsol and then RPBE and then r²SCAN, 3 runs (70 atoms): 1,417 to 2,310 s each on 16 vCPUs (AMD EPYC, Intel Xeon)."]}